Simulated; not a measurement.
{"formula": "In2SnI2Cl2", "space_group": "Immm", "property": "relaxed structure and formation energy", "method": {"name": "r²SCAN+rVV10", "program": "our DFT code"}, "notes": ["A learned potential took the relaxation's first steps, and DFT finished it. No distortion of lower symmetry was looked for, except any that an order of spins or orbitals brings, so the crystal may be unstable against one.", "The values with spin–orbit coupling rest on a further run, with no atom moved. All the others leave it out. In our tests on six compounds, our DFT code and VASP differed by 0.01 eV per atom on average in the coupling's effect on the formation energy.", "The hull is built from a list of measured and predicted phases of these elements, in the same method. Most of those were relaxed by a learned potential and then loosely by DFT, which in a few left the potential's cell as it was.", "Our list of phases has no other structure of this formula, so none was compared.", "The gap of a halide in r²SCAN+rVV10 is typically 25 to 35% too narrow, by our tests."], "caution": "Some of these results are doubtful; see the notes after them.", "values": {"formation_energy_eV_per_atom": -0.76, "energy_above_hull_meV_per_atom": 71, "cohesive_energy_eV_per_atom": 2.8, "band_gap_eV": 1.52, "gap_is_direct": false, "least_direct_gap_eV": 1.66, "density_g_per_cm3": 4.72, "volume_Å3_per_atom": 33.8, "magnetic_order": "none", "formation_energy_with_spin_orbit_eV_per_atom": -0.746, "band_gap_with_spin_orbit_eV": 1.49, "least_direct_gap_with_spin_orbit_eV": 1.6, "dimensions_of_bonding": 3, "is_polar": false, "nearest_neighbours_Å": {"Sn–Cl": 2.84, "Sn–I": 3.13, "In–I": 3.27}, "neighbours": {"In": "4 I (2 at 3.27 and 2 at 3.71 Å, the nearest two 83° apart) [InI₄, all to one side, with angles of 78, 83 and 148°]", "Sn": "4 Cl at 2.84 Å and 2 I at 3.13 Å [SnCl₄I₂ octahedron, angles 81 to 99°]", "I": "1 Sn at 3.13 Å and 4 In (2 at 3.27 and 2 at 3.71 Å)", "Cl": "2 Sn at 2.84 Å (99° apart)"}, "shortest_distances_of_other_pairs_Å": {"In–Cl": 3.47}, "lowest_mixture_of_other_formulas": [{"formula": "InI", "space_group": "Cmcm", "share_of_atoms": 0.429, "formation_energy_eV_per_atom": -0.522, "structure_is_from": "the Materials Project"}, {"formula": "InCl3", "space_group": "C2/m", "share_of_atoms": 0.286, "formation_energy_eV_per_atom": -1.461, "structure_is_by_analogy": true}, {"formula": "SnICl", "space_group": "Pnma", "share_of_atoms": 0.214, "formation_energy_eV_per_atom": -0.889, "structure_is_from": "the Materials Project"}, {"formula": "Sn", "share_of_atoms": 0.071}], "energy_above_that_mixture_meV_per_atom": 71}, "structure": {"cell": {"a": 4.313, "b": 7.134, "c": 15.381}, "sites": [["In", "4i", 0, 0, 0.3634], ["Sn", "2b", 0, 0.5, 0.5], ["I", "4j", 0.5, 0, 0.2037], ["Cl", "4g", 0, 0.2589, 0]], "relaxed_in": "r²SCAN+rVV10", "before_relaxation": {"source": "a calculated one from the Alexandria database", "space_group": "C2/m", "cell": {"a": 16.121, "b": 4.328, "c": 7.904, "beta": 111.61}, "sites": [["In", "4i", 0.1287, 0, 0.5713], ["Sn", "2a", 0, 0, 0], ["I", "4i", 0.2099, 0, 0.229], ["Cl", "4i", 0.4856, 0, 0.2305]]}}, "notes_on_the_results": {"notes": ["The crystal's relaxation moved far from the starting structure.", "The crystal's relaxation began in space group C2/m with 7 atoms in the primitive cell, and ended within 0.03 Å of the higher symmetry of space group Immm.", "Through its 4 I, In shares edges with 4 In, and corners with 4 In (In–I–In 83 to 148°) and 4 Sn. Through its 2 I and 4 Cl, Sn shares edges with 2 Sn, and corners with 8 In.", "The crystal's strongest bonds, judged by their lengths, formed layers before its relaxation, and now form a three-dimensional network. A bond that joins them, In–I, has shortened from 4.87 to 3.71 Å.", "The formation energy is relative to fcc In, grey Sn, solid I₂ and Cl₂ molecules.", "No moments survive from a start with parallel spins.", "The band gap is indirect, from a point near k = (0.4, 0, 1) to a point near k = (0, 0.25, 0.2). The least direct gap lies at a point near k = (0, 0.24, 0.31). Here k is in the reciprocal axes of the conventional cell."], "on_the_method": {"known_error": "On compounds with a large volume per atom in our tests, it missed measured formation enthalpies by 0.06 eV per atom and volumes by 1.7% on average. Its competing phases and elements may have used any of our builds. Put on one zero, their energies agreed within 0.13 meV per atom in nine of ten, but about one magnetic run in fifty ended in another state."}}, "run_times": {"relaxation_and_ground_state": ["The learned potential PET-MAD, first guess at the structure, which DFT may not use (7 atoms): 13 s on 4 vCPUs (AMD EPYC).", "Our DFT code, r²SCAN+rVV10 single point, 2 runs (7 atoms): 7 s (24 k-points) and 20 s (48 k-points, spin-polarised) on 4 vCPUs (Intel Xeon).", "Our DFT code, r²SCAN+rVV10 relaxation, 2 runs (7 atoms, 48 k-points): 13 s (2 steps) and 43 s (12 steps) on 4 vCPUs (Intel Xeon).", "Our DFT code, r²SCAN+rVV10 relaxation (7 atoms, 200 k-points, 6 steps): 25 s on 16 vCPUs (Intel Xeon).", "Our DFT code, r²SCAN+rVV10 single point with band energies (7 atoms, 48 k-points, bands at 90 k-points): 9 s on 16 vCPUs (Intel Xeon).", "Our DFT code, r²SCAN+rVV10 single point with band energies, 3 runs (7 atoms, 48 k-points): from 11 s (bands at 10 k-points) to 20 s (bands at 34 k-points) on 4 vCPUs (Intel Xeon), summing to 44 s.", "Our DFT code, r²SCAN+rVV10+SOC single point with band energies (7 atoms, 24 k-points, bands at 11 k-points): 8 s on 16 vCPUs (Intel Xeon).", "Together these used 21 vCPU-minutes."]}}